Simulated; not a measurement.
{"property": "formation energy and charge levels of a defect in a 2D semiconductor or insulator", "host": "monolayer ZrNCl (β)", "formula": "ZrNCl", "defect": "an interstitial of N inside the layer", "symbol": "N_i", "series": ["Interstitials in monolayer ZrNCl, with what is put in changing", "Monolayers with N as an interstitial, with the host changing"], "method": "Plane-wave PAW DFT in our DFT code, on a free-standing monolayer that repeats only in its plane, with no symmetry and no vibrations. r²SCAN+rVV10 made 90 rough relaxations in a cell of 72 sites at one k-point, from different sites, remade bonds, random moves and net spins, and from the lowest neutral shapes among 120 relaxations in the learned potential PET-MAD and in another. r²SCAN+rVV10 relaxed the lowest few at each charge in the main cell of 162 sites at Γ, and HSE06, which has no dispersion here, relaxed the lowest few of those, and each charge's shape at the next. r²SCAN+rVV10 also tried HSE06's lowest. rev-vdW-DF2 relaxed only r²SCAN+rVV10's lowest, or failing that HSE06's. Each of these three functionals has its own lattice, which is held. Forces were brought under 0.025 eV/Å. The charges from −2 to +2 were tried. The screened hybrid is a single point on HSE06's structure. It is r²SCAN with a share of exact exchange that follows the sheet's calculated screening, from 16% at short range to 100% at long range. Spin–orbit coupling is only in the values that name it, which are single points with any moment along the normal. Each listed charge's lowest state in the main cell was tested by our DFT code's search for lower electronic states. A charged cell is corrected to a lone defect by our own form of the dielectric-slab correction (after Komsa and others, Phys. Rev. X 4, 031044), with r²SCAN+rVV10's static polarisabilities and the far atoms' potentials.", "lab_check_and_known_error": "This kind missed its lab check for levels, sites and ionisation energies, and passed it for the type of doping. The levels were measured by tunnelling in Mo and W dichalcogenides on substrates, while these sheets are free, and are themselves uncertain by 0.1 to 0.35 eV. With spin–orbit shifts added, HSE06's one-electron levels missed 21 measured depths by 0.30 eV on average (14% of the gap, against a mark of 10%), mostly by being shallower, and ordered 87% of clearly different pairs rightly. Its charge transition levels missed 12 by 0.29 eV (15%), the screened hybrid's by 0.27 (14%), and both ordered only 55% rightly. HSE06 had the measured type of doping in 24 of 26 cases, and the site, shape or spin in 10 of 14, some of them measured on thicker crystals, and two hosts' ionisation energies missed by 3% on average. Before doubtful measurements were set aside those were 25 of 29, 10 of 15 and, for three hosts, 6%. No formation energy was checked against a measurement. In r²SCAN+rVV10, and mostly in Mo and W dichalcogenides, a cell about twice as large moved formation energies and levels by 0.02 eV on average (under 1% of the mean energy or gap), though a shallow carrier's can move by 0.2. In that functional VASP repeated 49 formation energies to 0.02 eV on average (0.7% of their mean size), and 99 levels to under 0.01 eV (0.3% of the gap). In 59 cases from across this kind, a search with three times the starts found an HSE06 state that was over 0.1 eV lower (4% of a typical gap) at 10 of 195 charges, by up to 0.85 eV, though at none in a Mo or W dichalcogenide.", "definitions": "A defect counts as named while its guests stay near their sites and no other atom leaves its own by most of a bond. Other defects of the same atoms, such as swaps, weren't searched in full. Charge transition levels are thermodynamic, between the lowest shapes and spins found at each charge, and include the weakly screened energy of charging a sheet in vacuum. Of the band gaps, only the screened hybrid's and G₀W₀'s have that energy too, so a level just beyond another method's edge (a negative depth) can be inside a free sheet's gap. The screened hybrid's depths can be a few tenths of an eV too large, as its gap is mostly wider than G₀W₀'s and lacks spin–orbit coupling. A substrate or a dielectric would narrow the gap, and make donors and acceptors shallower. A carrier spreads over the cell if its mean weight on the outer half of the atoms is over 60% of that on all. A charge that is only such a carrier isn't counted, and a method that doesn't hold a charge has no value for its levels. A defect that is positive at mid-gap acts as a donor, and one that is negative as an acceptor, while a neutral one may still be a deep trap. There two charges are given where a level lies within 0.1 eV, and a neutral defect's spread carrier counts as given up. The screening length is 2π times the in-plane polarisability. One-electron levels are Kohn–Sham eigenvalues above that method's valence band, aligned by the far atoms with no charge correction. They're among the ten bands on either side of the last filled one, less those that spread over the cell. Without spin or spin–orbit coupling each holds two electrons. HSE06's solid reservoirs have r²SCAN+rVV10's cells, which are scaled to its own minimum unless they hold layers, chains or molecules. In a limit that is rich in one of the host's elements, the monolayer sets the other's, and no further compound is considered. A method in which the monolayer is unstable against its elements has no such limits. Heights count from the bent sheet, and nearest atoms are in Å from the defect's middle, with z along the normal. Moments are Hirshfeld's. A small v is a vacancy.", "notes": ["In r²SCAN+rVV10 the level to the charge -2 lies well inside the conduction band, and isn't listed.", "The charge +3 wasn't tried, and may be stable too.", "In the screened hybrid the charge +2 is stable over less than 0.15 eV, which is within the method's error."], "host_values": {"lattice_constants_Å": {"HSE06": [3.604], "r²SCAN+rVV10": [3.604], "rev-vdW-DF2": [3.609]}, "bonds_in_HSE06_Å": {"Zr–N": [2.13, 2.15], "Zr–Cl": [2.75]}, "band_gap_eV": {"HSE06": 2.89, "screened hybrid": 3.88, "r²SCAN+rVV10": 2.19, "rev-vdW-DF2": 1.91, "r²SCAN+rVV10 with spin–orbit coupling": 2.19, "G₀W₀ from r²SCAN, on HSE06's structure": 3.54}, "valence_band_from_the_vacuum_eV": {"HSE06": -7.43, "screened hybrid": -7.97, "r²SCAN+rVV10": -6.95, "rev-vdW-DF2": -6.88, "r²SCAN+rVV10 with spin–orbit coupling": -6.95}, "static_screening_length_in_r²SCAN+rVV10_Å": 63.2, "carriers_trapped_by_the_perfect_sheet": {"about": "In the same cells and methods, the sheet with no defect was searched for a pair of holes or of electrons that traps itself, from joined atoms and broken bonds, and in HSE06 for a single carrier, from a few distortions. A positive depth means that they are lower trapped than in the band, and a negative one that the state is metastable. No barrier to trapping was calculated, and none of this was checked against a measurement.", "states": [{"carriers": "two holes", "structure_in_HSE06": "Of the host's atoms, these have drawn together: N–N from 2.69 to 1.55 Å.", "transition": "(+2/0)", "above_the_valence_band_eV": {"HSE06": -0.13, "screened hybrid": 0.3, "r²SCAN+rVV10": -0.67}}]}, "formation_energy_eV_per_formula_unit": {"HSE06": -5.98, "r²SCAN+rVV10": -6.49, "rev-vdW-DF2": -5.94}}, "formation_energy_when_neutral_eV": {"from N₂ gas": {"HSE06": 3.82, "r²SCAN+rVV10": 3.51, "rev-vdW-DF2": 3.39}}, "energy_released_as_the_free_neutral_atom_joins_the_sheet_eV": {"HSE06": 1.08, "r²SCAN+rVV10": 1.29, "rev-vdW-DF2": 1.77}, "charge_with_the_Fermi_level_at_mid_gap": {"HSE06": "+1 or -1", "screened hybrid": "+1 or 0 or -1", "r²SCAN+rVV10": "0 or -1", "rev-vdW-DF2": "0 or -1"}, "charges_stable_within_the_gap": {"HSE06": [1, -1], "screened hybrid": [2, 1, 0, -1]}, "charge_transition_levels": [{"transition": "(+2/+1)", "from_the_vacuum_eV": {"HSE06": -7.46, "screened hybrid": -7.5, "r²SCAN+rVV10": -7.38, "rev-vdW-DF2": -7.43, "r²SCAN+rVV10 with spin–orbit coupling": -7.38}, "above_the_valence_band_eV": {"HSE06": -0.03, "screened hybrid": 0.47, "r²SCAN+rVV10": -0.43, "rev-vdW-DF2": -0.56, "r²SCAN+rVV10 with spin–orbit coupling": -0.43}, "below_the_conduction_band_eV": {"HSE06": 2.92, "screened hybrid": 3.41, "r²SCAN+rVV10": 2.63, "rev-vdW-DF2": 2.47, "r²SCAN+rVV10 with spin–orbit coupling": 2.63}, "notes_on_the_results": {"caution": ["In HSE06 and the screened hybrid the perfect sheet's own level for trapped holes is deeper than this one or within 0.2 eV of it, so in this step the defect holds them little better, if at all."]}}, {"transition": "(+1/0)", "from_the_vacuum_eV": {"HSE06": -5.92, "screened hybrid": -6.07, "r²SCAN+rVV10": -6.09, "rev-vdW-DF2": -6.16, "r²SCAN+rVV10 with spin–orbit coupling": -6.09}, "above_the_valence_band_eV": {"HSE06": 1.51, "screened hybrid": 1.9, "r²SCAN+rVV10": 0.85, "rev-vdW-DF2": 0.72, "r²SCAN+rVV10 with spin–orbit coupling": 0.86}, "below_the_conduction_band_eV": {"HSE06": 1.38, "screened hybrid": 1.98, "r²SCAN+rVV10": 1.34, "rev-vdW-DF2": 1.19, "r²SCAN+rVV10 with spin–orbit coupling": 1.34}, "notes_on_the_results": {"caution": ["In HSE06 the charge 0 is never the lowest (negative U)."]}}, {"transition": "(0/-1)", "from_the_vacuum_eV": {"HSE06": -5.93, "screened hybrid": -5.95, "r²SCAN+rVV10": -5.88, "rev-vdW-DF2": -5.98, "r²SCAN+rVV10 with spin–orbit coupling": -5.88}, "above_the_valence_band_eV": {"HSE06": 1.5, "screened hybrid": 2.02, "r²SCAN+rVV10": 1.07, "rev-vdW-DF2": 0.9, "r²SCAN+rVV10 with spin–orbit coupling": 1.07}, "below_the_conduction_band_eV": {"HSE06": 1.39, "screened hybrid": 1.86, "r²SCAN+rVV10": 1.12, "rev-vdW-DF2": 1.01, "r²SCAN+rVV10 with spin–orbit coupling": 1.12}, "notes_on_the_results": {"caution": ["In HSE06 the charge 0 is never the lowest (negative U)."]}}, {"transition": "(+1/-1)", "from_the_vacuum_eV": {"HSE06": -5.92, "screened hybrid": -6.01, "r²SCAN+rVV10": -5.99, "rev-vdW-DF2": -6.07, "r²SCAN+rVV10 with spin–orbit coupling": -5.98}, "above_the_valence_band_eV": {"HSE06": 1.5, "screened hybrid": 1.96, "r²SCAN+rVV10": 0.96, "rev-vdW-DF2": 0.81, "r²SCAN+rVV10 with spin–orbit coupling": 0.96}, "below_the_conduction_band_eV": {"HSE06": 1.39, "screened hybrid": 1.92, "r²SCAN+rVV10": 1.23, "rev-vdW-DF2": 1.1, "r²SCAN+rVV10 with spin–orbit coupling": 1.23}}], "agreement_of_the_methods": "HSE06, r²SCAN+rVV10 and rev-vdW-DF2 agree on the sign of the formation energy from the elements, and span 0.43 eV, or 11% of the largest. HSE06, screened hybrid, r²SCAN+rVV10 and rev-vdW-DF2 agree on its charge at mid-gap, though a level lies close to there. From the vacuum, the 4 functionals' (+2/+1) levels span 0.12 eV, or 4% of HSE06's gap. From the vacuum, the 4 functionals' (+1/0) levels span 0.24 eV, or 8% of HSE06's gap. From the vacuum, the 4 functionals' (0/-1) levels span 0.10 eV, or 3% of HSE06's gap. From the vacuum, the 4 functionals' (+1/-1) levels span 0.15 eV, or 5% of HSE06's gap.", "states": [{"charge": 2, "method": "HSE06", "net_spin_μB": 1, "structure": "One N lies in the sheet's middle plane, bridging two atoms, with 2 N at 1.38 Å and 4 Zr at 2.22 (×2) and 2.72 (×2) Å.", "largest_moments_μB": ["N 0.23", "N 0.18", "N 0.18"], "Bader_charges_e": ["N -0.47"], "one_electron_levels_in_the_gap_eV": {"HSE06": ["0.19: up, filled, 76% on N, 15% on Zr, 9% on Cl", "1.56: down, empty, 67% on N, 25% on Zr, 8% on Cl"], "r²SCAN+rVV10 with spin–orbit coupling": ["0.13: filled", "0.75: empty"]}, "charge_correction_eV": 3.46, "nearest_atoms": ["N 0.00 0.00 0.00", "N -0.39 -1.07 -0.78", "N 1.12 -0.19 0.78", "Zr -0.72 -1.26 1.67", "Zr 1.45 -0.01 -1.67", "N -2.40 -0.21 0.93", "N 1.38 1.98 -0.93", "Zr -2.41 -0.10 -1.25", "Zr 1.30 2.04 1.25", "N -2.34 1.93 -0.82", "N -0.50 2.99 0.82", "Zr -2.34 1.94 1.31", "Zr -0.51 2.99 -1.31", "Cl -0.52 0.94 3.14", "Cl -0.56 0.92 -3.14", "N -0.57 -3.19 0.93", "N 3.05 -1.10 -0.93", "Zr -0.53 -3.26 -1.23", "Zr 3.08 -1.17 1.23", "Cl 1.29 -2.17 3.16", "Cl 1.24 -2.21 -3.16"], "next_states_found": [{"higher_by_eV": {"HSE06": 0.29}, "net_spin_μB": 1, "structure": "One N lies 1.05 Å from the sheet's middle plane, with 1 N at 1.16 Å and 3 Zr at 2.14, 2.28 and 2.65 Å. Of the host's atoms, these have drawn apart: N–N from 2.69 to 3.17 Å, N–Zr from 2.15 to 2.65 Å and N–Zr from 2.13 to 3.08 Å."}]}, {"charge": 1, "method": "HSE06", "net_spin_μB": 0, "structure": "One N lies in the sheet's middle plane, bridging two atoms, with 2 N at 1.45 Å and 4 Zr at 2.12 (×2) and 2.68 (×2) Å.", "Bader_charges_e": ["N -0.60"], "one_electron_levels_in_the_gap_eV": {"HSE06": ["0.15: filled, 74% on N, 15% on Zr, 10% on Cl"], "r²SCAN+rVV10 with spin–orbit coupling": ["0.13 (×2): filled"]}, "charge_correction_eV": 0.87, "nearest_atoms": ["N 0.00 0.00 0.00", "N -0.39 -1.18 -0.75", "N 1.21 -0.25 0.75", "Zr 1.44 -0.13 -1.54", "Zr -0.61 -1.31 1.54", "N 1.44 1.95 -0.92", "N -2.41 -0.27 0.92", "Zr 1.35 1.95 1.24", "Zr -2.37 -0.19 -1.24", "N -0.46 2.92 0.83", "N -2.30 1.85 -0.83", "Zr -2.28 1.84 1.30", "Zr -0.45 2.90 -1.30", "Cl -0.49 0.83 -3.11", "Cl -0.47 0.84 3.11", "N -0.51 -3.33 0.93", "N 3.14 -1.23 -0.93", "Zr -0.48 -3.33 -1.20", "Zr 3.12 -1.25 1.20", "Cl 1.31 -2.28 -3.13", "Cl 1.33 -2.27 3.13"], "next_states_found": [{"higher_by_eV": {"HSE06": 0.16}, "net_spin_μB": 0, "structure": "One N lies 1.09 Å from the sheet's middle plane, with 1 N at 1.22 Å and 3 Zr at 2.10, 2.15 and 2.62 Å. Of the host's atoms, these have drawn apart: N–N from 2.69 to 3.24 Å, N–Zr from 2.15 to 2.62 Å and N–Zr from 2.13 to 3.08 Å."}]}, {"charge": 0, "method": "HSE06", "net_spin_μB": 1, "structure": "One N lies 0.67 Å from the sheet's middle plane, with 1 N at 1.32 Å and 4 Zr at 2.09 (×2), 2.38 and 2.89 Å.", "largest_moments_μB": ["N 0.38", "N 0.21", "Zr 0.08"], "Bader_charges_e": ["N -0.76"], "one_electron_levels_in_the_gap_eV": {"HSE06": ["0.06: up, filled, 74% on N, 16% on Zr, 10% on Cl", "0.39: up, filled, 74% on N, 14% on Zr, 12% on Cl", "0.20: down, filled, 73% on N, 18% on Zr, 9% on Cl", "2.23: down, empty, 64% on N, 27% on Zr, 9% on Cl"], "r²SCAN+rVV10 with spin–orbit coupling": ["0.06: filled", "0.18: filled", "0.36: filled", "1.35: empty"]}, "nearest_atoms": ["N 0.00 0.00 -0.71", "N 0.00 -1.30 -0.94", "Zr -1.96 -0.17 -1.41", "Zr 1.96 -0.17 -1.41", "Zr 0.00 -1.22 1.34", "N -1.89 -0.27 0.84", "N 1.89 -0.27 0.84", "N -1.91 1.89 -0.91", "N 1.91 1.89 -0.91", "Cl 0.00 0.87 -3.27", "Zr 0.00 2.82 -1.34", "N 0.00 2.81 0.79", "Zr 1.84 1.82 1.24", "Zr -1.84 1.82 1.24", "Zr 0.00 -3.39 -1.34", "N 0.00 -3.29 0.82", "Cl -1.84 -2.30 -3.14", "Cl 1.84 -2.30 -3.14", "Cl 0.00 0.79 3.07", "N -3.70 -1.29 -0.87", "N 3.70 -1.29 -0.87"], "next_states_found": [{"higher_by_eV": {"HSE06": 0.09}, "net_spin_μB": 1, "structure": "One N lies 1.43 Å from the sheet's middle plane, with 1 N at 1.30 Å and 3 Zr at 2.06 (×2) and 2.91 Å. Of the host's atoms, these have drawn apart: Cl–Zr from 2.75 to 3.55 Å and N–Zr from 2.13 to 2.84 Å."}, {"higher_by_eV": {"HSE06": 0.98}, "net_spin_μB": 1, "structure": "One N lies in the sheet's middle plane, bridging two atoms, with 2 N at 1.45 Å and 4 Zr at 2.11 (×2) and 2.67 (×2) Å."}]}, {"charge": -1, "method": "HSE06", "net_spin_μB": 0, "structure": "One N lies 0.44 Å from the sheet's middle plane, with 1 N at 1.41 Å and 4 Zr at 2.10 (×2), 2.16 and 2.83 Å.", "Bader_charges_e": ["N -0.97"], "one_electron_levels_in_the_gap_eV": {"HSE06": ["0.26: filled, 72% on N, 19% on Zr, 8% on Cl", "0.38: filled, 71% on N, 19% on Zr, 10% on Cl"], "r²SCAN+rVV10 with spin–orbit coupling": ["0.25 (×2): filled", "0.39 (×2): filled"]}, "charge_correction_eV": 0.87, "nearest_atoms": ["N 0.00 0.00 0.45", "N -1.16 -0.67 0.88", "Zr -1.17 1.50 1.35", "Zr 0.71 -1.77 1.35", "Zr -1.09 -0.63 -1.29", "N 0.69 -1.90 -0.89", "N -1.30 1.55 -0.89", "N 0.61 2.57 0.90", "N 2.53 -0.75 0.89", "Zr 2.34 1.35 1.32", "Cl 0.64 0.37 3.23", "N 2.36 1.36 -0.81", "Zr 2.41 -0.74 -1.24", "Zr 0.56 2.46 -1.24", "Zr -2.97 -1.72 1.27", "Cl 0.62 0.36 -3.07", "N -2.96 -1.71 -0.85", "N 0.64 -3.90 0.86", "N -3.06 2.51 0.86", "Cl -1.15 -2.79 3.10", "Cl -2.99 0.40 3.10"]}], "lowest_neutral_shapes_of_the_search": [{"method": "r²SCAN+rVV10, roughly, in the small cell", "above_the_lowest_eV": 0.0, "net_spin_μB": 1, "structure": "One N lies 0.64 Å from the sheet's middle plane, with 1 N at 1.33 Å and 4 Zr at 2.09 (×2), 2.38 and 2.88 Å."}, {"method": "r²SCAN+rVV10, roughly, in the small cell", "above_the_lowest_eV": 0.33, "net_spin_μB": 1, "structure": "One N lies 1.81 Å from the sheet's middle plane, with 1 N at 1.33 Å and 2 Zr at 2.06 Å. Of the host's atoms, these have drawn apart: Cl–Zr from 2.75 to 3.44 Å and Cl–Zr from 2.75 to 3.46 Å."}, {"method": "r²SCAN+rVV10, roughly, in the small cell", "above_the_lowest_eV": 1.41, "net_spin_μB": 1, "structure": "One N lies in the sheet's middle plane, bridging two atoms, with 2 N at 1.47 Å and 4 Zr at 2.13 (×2), 2.66 and 2.68 Å."}], "run_times": ["r²SCAN+rVV10 single point in our DFT code (72 atoms): 18 s on 4 vCPUs (AMD EPYC).", "r²SCAN+rVV10 rough relaxations of the search, up to eight in turn, in our DFT code, 18 runs (73 atoms): 58 to 1,678 s each on 4 vCPUs (AMD EPYC, Intel Xeon).", "relaxations with a learned potential, and not DFT (73 atoms): 16 s on one shared H100.", "relaxations with the learned potential PET-MAD, and not DFT (73 atoms): 280 s on 16 vCPUs (AMD EPYC).", "r²SCAN+rVV10 single point in our DFT code, 6 runs (162 to 163 atoms): 46 to 148 s each on 16 vCPUs (AMD EPYC, Intel Xeon).", "r²SCAN+rVV10 relaxation in our DFT code, 10 runs (163 atoms): 110 to 428 s each on 16 vCPUs (AMD EPYC, Intel Xeon).", "HSE06 single point in our DFT code (162 atoms): 19 s on one H200.", "HSE06 relaxation in our DFT code, 14 runs (163 atoms): 16 to 39 s each on one H100.", "HSE06 search for a lower electronic state in our DFT code, 5 runs (163 atoms): 41 to 75 s each on one H100.", "r²SCAN+rVV10 search for a lower electronic state in our DFT code, 5 runs (163 atoms): 200 to 1,508 s each on 16 vCPUs (AMD EPYC, Intel Xeon).", "screened hybrid single point in our DFT code (162 atoms): 34 s on one H200.", "screened hybrid single point with a search for a lower electronic state in our DFT code, 4 runs (163 atoms): 52 to 128 s each on one H100.", "rev-vdW-DF2 single point in our DFT code (162 atoms): 36 s on 16 vCPUs (AMD EPYC).", "rev-vdW-DF2 relaxation with a search for a lower electronic state in our DFT code, 4 runs (163 atoms): 118 to 1,578 s each on 16 vCPUs (AMD EPYC, Intel Xeon).", "r²SCAN+rVV10 spin–orbit single point in our DFT code (162 atoms): 17 s on one H200.", "r²SCAN+rVV10 spin–orbit single point with a search for a lower electronic state in our DFT code, 4 runs (163 atoms): 23 to 42 s each on one H100."]}